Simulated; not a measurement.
{"formula": "Na2MgSi5O12", "space_group": "P2/c", "property": "point defect", "of": {"defect": "P on Si's site", "site": ["Si", "4g", 0.1989, 0.3351, 0.4628]}, "method": {"name": "HSE06 supercell at one k-point, with the atoms held where r²SCAN left them after a search in PBEsol, and corrected for its size", "program": "VASP 6.6.1, with our DFT code for the band gap and the permittivities, and pydefect 0.10.1 for the correction"}, "notes": ["Only the nearest neighbours are listed, so longer bonds may be left out.", "The remaining notes are on the crystal's structure and ground state.", "The gap in r²SCAN is typically 20 to 30% too narrow, by our tests."], "caution": "Some of these results are doubtful; see the notes after them.", "values": {"host_band_gap_eV": 7.0, "stable_charges": [1, -1], "transition_levels": [{"charges": "+1/-1", "above_valence_band_eV": 5.64, "below_conduction_band_eV": 1.36}]}, "structure": {"cell": {"a": 5.272, "b": 8.629, "c": 9.236, "beta": 104.62}, "sites": [["Na", "2e", 0, 0.052, 0.25], ["Na", "2f", 0.5, 0.4571, 0.25], ["Mg", "2e", 0, 0.6553, 0.25], ["Si", "2f", 0.5, 0.8469, 0.25], ["Si", "4g", 0.1989, 0.3351, 0.4628], ["Si", "4g", 0.3182, 0.1515, 0.0448], ["O", "4g", 0.0854, 0.2472, 0.0924], ["O", "4g", 0.1929, 0.4942, 0.9018], ["O", "4g", 0.2606, 0.1558, 0.8621], ["O", "4g", 0.3004, 0.307, 0.6439], ["O", "4g", 0.3168, 0.0151, 0.6243], ["O", "4g", 0.3994, 0.2336, 0.3872]], "relaxed_in": "r²SCAN", "starting_structure": "a measured one from the Crystallography Open Database"}, "ground_state": {"method": "r²SCAN", "program": "our DFT code", "energy_above_hull_meV_per_atom": 13, "magnetic_order": "none"}, "notes_on_the_results": {"notes": ["Charges from +1 to −1 were calculated, in a supercell of 120 atoms whose images lie 10.1 Å apart. There, at one mean-value k-point, away from Γ, VASP relaxed 14 defect structures with PBEsol, and then, with r²SCAN, the best at each charge that the defect held. A relaxation stops, often at its first step in the second functional, once it is predicted to gain under 4 meV more in the first or 8 meV in the second, and that gain is counted. One that runs out of steps may have up to 50 meV left. The size correction (after Kumagai and Oba) uses a static permittivity of 6.5 to 7.7 by axis. Of three sites it is on the one that is lowest at a charge of +1, by 0.40 and 1.67 eV in PBEsol. Its other charges were started only there, and on another site its levels may differ.", "VASP then ran HSE06 on three of the defect's structures and on the perfect cell, with the atoms held. Those are the states that were stable in r²SCAN or might become so, and the hybrid hasn't tested any other charge. The valence-band top is the perfect cell's highest level, moved by r²SCAN's step from its k-point to the true top, and the gap of 7.0 eV is HSE06's by our DFT code.", "As the Fermi level rises through the gap, the defect's charge goes from +1 to −1. (+1/−1) lies 5.64 eV above the valence-band top and 1.36 eV below the conduction-band bottom. It takes more than one electron at once (negative U), and there the charge 0 lies 0.62 eV higher.", "Counting from the valence-band top, the study from r²SCAN's energies, in the same gap, has (+1/−1) at 5.64 eV.", "At a charge of +1, it has 4 O at 1.49 to 1.57 Å, where Si had 4 O at 1.57 to 1.66 Å. At a charge of −1, it has 3 O at 1.57 to 1.74 Å, where Si had 4 O at 1.57 to 1.66 Å (of which 1 O is now 2.05 Å away), and lies 0.4 Å off the site, and one O atom has moved 1.1 Å off its site.", "HSE06 often makes so wide a gap too narrow, by a few tenths of an eV or, in the widest, by over 2 eV, so levels may lie further from one edge or both than is given, and one just inside the true gap may be missed."], "on_the_method": {"known_error": "Twenty donors' levels were 0.13 eV from measured ones on average, but the eight deeper than 0.1 eV were 0.3 off and the worst 1.2."}}, "run_times": {"this_property": ["Our DFT code, r²SCAN single point (40 atoms, 24 k-points): 16 s on 4 vCPUs (AMD EPYC).", "Our DFT code, HSE06 single point with band energies (40 atoms, 16 k-points, bands at 1 k-point): 2.4 min on 16 vCPUs (Intel Xeon).", "Our DFT code, r²SCAN single point with band energies (40 atoms, 54 k-points, bands at 4 k-points): 10 s on 16 vCPUs (Intel Xeon).", "Our DFT code, r²SCAN DFPT Γ-point phonons, permittivity and Born charges with their ground state (40 atoms, 24 k-points, further k-points of its own for the field's response): 1.7 min on 16 vCPUs (AMD EPYC).", "pydefect, finite-size charge corrections, 15 runs: 2 to 4 s each on 4 vCPUs (AMD EPYC), summing to 45 s.", "Its runs, timed or not, include those on the perfect crystal, and the semilocal search for the defect's structures."]}}